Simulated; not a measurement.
{"formula": "Sc2PtZn", "space_group": "P4/mmm", "property": "optical response and colour of a metal", "method": {"name": "r²SCAN", "program": "dft", "known_error": "In our tests on 21 metals, its reflectance near 633 nm missed the measured one by 4 percentage points in the median, but by 19 to 28 in copper, TiN and AuAl₂, and in an earlier test by 38 in VN."}, "notes": ["The spectrum is that of independent particles, without local fields or spin–orbit coupling. The free electrons' damping isn't calculated, but taken as 0.1 eV. The transitions between bands are smeared by 0.1 eV, and their lifetimes, which would smooth peaks and dips, are left out.", "A reflectance is a flat surface's at normal incidence, and the colour is that of its mirror reflection in daylight. They and ε are means over polarisations. The film is free-standing and has that mean ε, and the sunlight is AM1.5G. The sphere is far smaller than the wavelength, and a value for a range is a mean over photon energy.", "The lowest plasmon is taken as the first energy at which ε₁ rises through zero with an ε₂ under 2, or under 5 if that zero is sharp. The strongest peak of energy loss can lie far higher. Over 8 eV ε₁ often grazes zero, so the plasmon can be many eV wide, and another zero could have counted. Its energy hasn't been tested against measurement."], "structure": {"cell": {"a": 3.32, "c": 6.545}, "sites": [["Sc", "2g", 0, 0, 0.2435], ["Pt", "1c", 0.5, 0.5, 0], ["Zn", "1d", 0.5, 0.5, 0.5]], "relaxed_in": "r²SCAN", "starting_structure": "a calculated one from the Open Quantum Materials Database"}, "values": {"unscreened_plasma_energy_of_free_electrons_eV": 5.04, "least_unscreened_plasma_energy_over_polarisations_eV": 4.2, "polarisation_of_plasmon_and_onset": "across c", "lowest_plasmon_eV": 12.77, "interband_onset_eV": null, "reflectance_percent": {"450 nm": 35, "550 nm": 44, "633 nm": 54, "650 nm": 56}, "permittivity_at_633_nm": {"ε1": -4.9, "ε2": 10}, "interband_ε2": {"0.5 eV": 52, "0.75 eV": 20, "1 eV": 23, "1.25 eV": 21, "1.5 eV": 17, "2 eV": 9.8, "3 eV": 8.0, "5 eV": 12}, "plasmonic_quality_−ε1/ε2_at_633_nm": 0.46, "colour_CIELAB": {"L*": 73, "a*": 6, "b*": 12, "C*": 13}, "sunlight_absorbed_by_an_opaque_piece_percent": 42, "daylight_through_a_10_nm_film_percent": 44, "width_of_hyperbolic_range_eV": 0.0, "absorption_of_a_small_sphere_in_water_um2_per_um3": {"400 to 700 nm": 24, "700 to 1350 nm": 6.7}, "mean_interband_ε2_from_800_to_2500_nm": 23}, "ground_state": {"method": "r²SCAN", "program": "dft", "energy_above_hull_meV_per_atom": 8, "magnetic_order": "none"}, "notes_on_the_results": {"notes": ["The free electrons' plasma energy is 5.04 eV (5.4 across c and 4.2 along c). The plasmon is given for light polarised across c, where the crystal conducts best. That polarisation's ε₁ first rises through zero at 2.35 eV, but with an ε₂ of 7.5 that is too damped to count as a plasmon. The lowest zero that is sharp, or has little loss, is the plasmon at 12.77 eV.", "Up to 8 eV, the mean ε₂ of the transitions between bands has a local peak of 14 at 5.2 eV. For light polarised across c, the ε₂ of the transitions between bands is already over 1 at 0.3 eV, the lowest energy that is looked at, so no onset is given. A clear window, in which it stays under 1 just above the plasmon, is looked for only where the plasmon lies under 5 eV.", "At 633 nm, depending on the polarisation, it reflects 52% across c and 60% along c, a contrast of 8 points.", "The absorption of a small sphere of it in water has no strong, clear peak between 0.5 and 5 eV. The sphere's plasmon needs ε₁ near −3.5 and a small ε₂.", "From 0.91 eV to 1.24 eV, ε₁ is negative for one polarisation and positive for another, and that is the widest of several such stretches. But to count as hyperbolic it has to be larger in size than ε₂ in both, and no such range is 0.05 eV wide. Within that stretch it comes nearest at 1.04 eV, where ε is −28 + 24i across c and 8.3 + 27i along c.", "The remaining notes are on the crystal's structure and ground state.", "The crystal lies 8 meV per atom above another structure of this formula, one from the Materials Project in space group Fm-3m."]}, "run_times": {"this_property": ["r²SCAN single point with independent-particle optics (4 atoms, 810 k-points, 405-point k-mesh for the optics, 65 bands, k·p interpolation between the k-points): 48 s on 4 vCPUs (Intel Xeon)."]}}